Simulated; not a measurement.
{"material": "amorphous Ge₄₃S₄₀Te₁₇", "nominal_atomic_percent": {"Ge": 43.0, "S": 40.0, "Te": 17.0}, "how_its_cells_were_made": "A learned potential (a NEP) cooled 6 melts of about 100 atoms (starting temperature 1200 K) at 0.7 K/ps, under 0.3 GPa, and another, PET-MAD, annealed them. VASP, in r²SCAN+rVV10 without spin, then relaxed each glass's atoms and volume at 0 K. The melts were cooled under a load, which was chosen to bring six trial glasses near their measured densities. So fast a quench leaves more disorder than a real glass has, and the composition may really crystallise or unmix.", "cells": 6, "density": {"method": "The volume that VASP's r²SCAN+rVV10 gave after the learned potential's quench.", "known_error": "It was about 4% under the measured density in 32 chalcogenide glasses and films.", "g_per_cm3": 4.03}, "thermal_conductivity": {"method": "Calculated by the harmonic theory of Allen and Feldman, in r²SCAN+rVV10 without spin, by our plane-wave PAW DFT code. That relaxed each cell's atoms again at its volume, to 0.003 eV/Å, and found its force constants by perturbation theory, at 300 eV and Γ. They were interpolated to 4×4×4 wavevectors, with the long-ranged forces of the Born charges. A mode's diffusivity sums its couplings to the others by the heat flux, and we gave that sum's delta function a Gaussian's standard deviation of 0.48 to 0.51 meV, which is four spacings of the lower half of the modes. The modes have Bose–Einstein statistics, and the structure is frozen at every temperature. Anharmonicity, the long free paths of sound waves, any electrons' heat and a film's interfaces are left out.", "known_error": "It usually reads low, and it failed its check on changes. For about 35 chalcogenide glasses and films at room temperature, it gave a median of about 0.75 of the measured value, and 0.6 to 1.15 for eight in ten. Most bulk selenides read about 0.7, as did Ge₂Sb₂Te₅, the best-measured film, while one laboratory's films and two Te-rich glasses mostly read high. It followed the changes among bulk Ge–Ga–Se glasses, but among like tellurides it did worse than assuming none. Other temperatures are unchecked, and many such glasses soften or crystallise below 600 K.", "numerical_tests": "In tests on about ten chalcogenide cells, another k-point moved the value at 300 K by up to 4%, and the recommended 500 eV by about 1% at most. Leaving out the Born charges' forces lowered it by 2 to 6%. VASP's force constants, with our own sum, gave 7% more in one cell. Twice the atoms moved GeSe₂'s by −1 ± 3%.", "at_300_k_w_per_m_k": 0.185, "its_standard_error_over_the_cells": 0.005, "by_cell_at_300_k_w_per_m_k": {"1": 0.169, "2": 0.201, "3": 0.197, "4": 0.181, "5": 0.176, "6": 0.185}, "thermal_diffusivity_at_300_k_mm2_per_s": 0.131, "by_temperature_w_per_m_k": {"100 K": 0.158, "150 K": 0.172, "200 K": 0.179, "250 K": 0.183, "300 K": 0.185, "400 K": 0.187, "500 K": 0.188, "600 K": 0.189}}, "minimum_thermal_conductivity": {"method": "Cahill and Pohl's formula, for comparison, with the speeds of sound from Voigt's averages of VASP's r²SCAN+rVV10 elastic constants. For those a learned potential proposed how the ions follow a strain.", "known_error": "It reads high. For about 35 chalcogenides, the value at 300 K was a median 1.3 times the measured one, and 1.1 to 2.1 for eight in ten. Such cells' Young's moduli average about 14% under the measured ones, so the speeds are probably a little low.", "longitudinal_and_transverse_speeds_km_per_s": [2.85, 1.61], "at_300_k_w_per_m_k": 0.37, "at_high_temperature_w_per_m_k": 0.37}, "thermodynamics": {"method": "Our harmonic sums over the same r²SCAN+rVV10 modes of our DFT code, at constant volume.", "known_error": "They weren't checked against measurements. They leave out anharmonicity, expansion, the glass transition and the configurational entropy.", "heat_capacity_j_per_g_k": {"100 K": 0.233, "150 K": 0.289, "200 K": 0.321, "250 K": 0.339, "300 K": 0.35, "400 K": 0.362, "500 K": 0.368, "600 K": 0.371}, "vibrational_entropy_at_300_k_j_per_k_and_mole_of_atoms": 36.1, "zero_point_energy_mev_per_atom": 33.2}, "vibrations": {"method": "Our sums over the same harmonic r²SCAN+rVV10 modes and Allen–Feldman diffusivities of our DFT code, with the cells pooled. A participation ratio is 1 where all atoms share a mode's energy equally.", "known_error": "They weren't checked against measurements. In four cells of various glasses, VASP's wavenumbers agreed within about 5 cm⁻¹ (root mean square). So small a cell describes the lowest band poorly, and overstates a localised mode's participation ratio.", "columns": ["per cent of the modes", "their mean diffusivity in mm²/s", "per cent of the conductivity at 300 K", "their mean participation ratio at Γ", "per cent of the infrared intensity at Γ, by the Born charges of every cell"], "by_wavenumber_per_cm": {"0 to 50": [10.5, 0.387, 33.6, 0.33, 1.2], "50 to 100": [22.3, 0.198, 36.3, 0.41, 5.1], "100 to 150": [17.6, 0.111, 15.8, 0.36, 9.8], "150 to 200": [12.9, 0.059, 5.9, 0.23, 9.9], "200 to 250": [9.0, 0.035, 2.3, 0.12, 10.2], "250 to 300": [6.3, 0.033, 1.5, 0.09, 15.9], "300 to 350": [8.9, 0.034, 2.1, 0.1, 21.1], "350 to 400": [9.6, 0.036, 2.2, 0.11, 21.3], "400 to 450": [2.8, 0.016, 0.3, 0.07, 5.4], "450 to 500": [0.1, 0.001, 0.0, 0.03, 0.1]}}, "dielectric_response": {"method": "Perturbation theory in r²SCAN+rVV10 by our DFT code, on one shifted k-point, with the ions' part from the harmonic modes at Γ. One soft mode can dominate that part in a cell, so these are medians over every cell.", "known_error": "These weren't checked against measurements, and defect levels in a quenched cell's gap can inflate them. In 99 chalcogenide cells the electronic constant was a median 6% above that of a method in VASP, and the static one 9%. In every cell, the program warned that the k-points may be too few for this response.", "electronic_dielectric_constant": 9.23, "static_dielectric_constant": 17.0, "mean_born_charges_e": {"Ge": 2.28, "S": -1.92, "Te": -1.28}}, "run_times": ["r²SCAN+rVV10 relaxation, perturbation theory with a field and Allen–Feldman sums in our DFT code, 6 runs (100 atoms): 700 to 817 s each on 16 vCPUs (AMD EPYC)."]}